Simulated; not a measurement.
{"formula": "Cs4ZnBi2", "space_group": "C222_1", "property": "spin–orbit splittings at the band edges", "method": {"name": "r²SCAN with spin–orbit coupling", "program": "dft", "known_error": "In our tests on 11 semiconductors with no atom heavier than tellurium, r²SCAN's split-off energies were typically 5% under the measured ones (in Carrier and Wei, arXiv:cond-mat/0403409), while its gaps are usually too narrow, and its spin splittings have had only one test against measurement (Sakano et al., arXiv:1205.3005)."}, "notes": ["The bands, and so the gap, were made self-consistent with spin–orbit coupling, with no atom moved.", "Coordinates of k are in the reciprocal axes of the conventional cell.", "The remaining notes are on the crystal's structure and ground state.", "Without spin–orbit coupling, the gap in r²SCAN+rVV10 of a compound of Pb, Bi or Po can be far wider than the real one, as it is in PbTe and Bi₂Te₃.", "With spin–orbit coupling a gap in r²SCAN+rVV10 is usually too narrow, so it needn't be nearer the real one than the gap without."], "caution": "The crystal's structure or ground state is in some doubt; see the notes after the results.", "structure": {"cell": {"a": 6.778, "b": 11.41, "c": 17.686}, "sites": [["Cs", "4a", 0.0991, 0, 0], ["Cs", "4b", 0, 0.0019, 0.25], ["Cs", "8c", 0.0888, 0.3337, 0.8921], ["Zn", "4b", 0, 0.3366, 0.25], ["Bi", "8c", 0.0954, 0.328, 0.1104]], "relaxed_in": "r²SCAN+rVV10", "starting_structure": "a calculated one, made by putting other elements into a structure from the Materials Project or the Crystallography Open Database and relaxing it with the learned potential PET-OMat"}, "values": {"r²SCAN_gap_without_the_coupling_eV": 0.85, "r²SCAN_gap_with_the_coupling_eV": 0.6, "valence_top_at": "near k = (0.31, 1, 0)", "conduction_bottom_at": "Γ", "valence_spin_splitting_meV": 150, "conduction_spin_splitting_meV": 0, "conduction_spin_splitting_coefficient_α_eV_Å": "under 0.05"}, "ground_state": {"method": "r²SCAN+rVV10", "program": "dft", "energy_above_hull_meV_per_atom": 0, "magnetic_order": "none"}, "notes_on_the_results": {"notes": ["Without the coupling, neither edge is a threefold level that lies clear of the other bands, so no split-off energy is given.", "Spins at the valence edge: the band's two branches lie 149 meV apart, with their spins along [1 0 0]. The edge is a valley away from the k-points at which time reversal makes them meet, so it has no linear coefficient. Of such points the band comes nearest to the edge at the zone-boundary point k = (0, 1, 0), 224 meV lower, near which its branches part by 2αk, with α of 0.67 eV Å along [1 0 0], 0.42 along [0 0 1], and 0.23 at right angles to both.", "Spins at the conduction edge: the band's two branches lie within 1 meV of each other. Near Γ they have no splitting that is linear in k, or one with a coefficient under 0.05 eV Å. The fit gives about 0.015, which is too small to be resolved here.", "The remaining notes are on the crystal's structure and ground state.", "Learned potentials relaxed some other structures of this formula and put them higher, and DFT didn't calculate them, so one may still be lower."]}, "run_times": {"this_property": ["r²SCAN single point, 2 runs (14 atoms): 23 s (16 k-points) and 64 s (72 k-points) on 4 vCPUs (Intel Xeon).", "r²SCAN single point with band energies, 2 runs (14 atoms, 48 k-points): 12 s (bands at 20 k-points) and 15 s (bands at 63 k-points) on 16 vCPUs (AMD EPYC).", "r²SCAN single point with band energies (14 atoms, 48 k-points, bands at 8 k-points): 56 s on 4 vCPUs (Intel Xeon).", "r²SCAN+SOC single point with band energies (14 atoms, 24 k-points, with a search for the band edges over many further k-points): 2.5 min on 16 vCPUs (Intel Xeon).", "Together these used 57 vCPU-minutes."]}}